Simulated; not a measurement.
{"formula": "Zn2SnO4", "space_group": "Imma", "property": "barrier to an ion's migration", "of": {"ion": "Zn", "charge": 2, "mechanism": "vacancy", "path": "the easiest"}, "method": {"name": "HSE06 in a supercell, on paths from nudged elastic bands in the learned potential PET-MAD", "program": "The DFT code, with UPET 0.3.1 and ASE 3.30 for the paths", "known_error": "In our tests on 21 barriers of charged defects in insulators, nearly all of them vacancies, HSE06 missed the measured one by 0.16 eV on average and was too low in 17, where r²SCAN missed by 0.13 eV."}, "notes": ["The barrier is the least energy, above the lowest form of one isolated vacancy, at which the hops that were found join into an endless path. The energy to make the vacancy, its binding to other defects, and zero-point motion are left out.", "The supercell has 56 atoms and repeats every 8.7 Å, with the crystal's lattice held. The vacancy is made by removing Zn²⁺, against a uniform background charge, so no polaron goes with it. The lattice is r²SCAN's, and HSE06's own could give another barrier. The potential has no notion of charge, so its own energies may be those of another charge.", "The potential's own figures, the hops' lengths and the size corrections come from structures that the learned potential PET-MAD relaxed and DFT didn't. The potential was trained on r²SCAN, and has no notion of charge.", "Each energy has its own size correction, for the strain between the defect and its periodic copies, which the potential finds in a cell of 224 atoms. By a sum over point charges, the charge's interaction with its copies makes the barrier too high by about 0.5 eV divided by the static permittivity, which wasn't calculated.", "HSE06 samples the supercell's whole zone with one special k-point.", "An element's sites are numbered in the order in which the structure lists them.", "The search follows a limited number of forms and hops, and can miss a lower path.", "Fixed settings of the search for hops, unless a run says otherwise: BFGS relaxes the defect's forms to 0.015 eV/Å or for 150 steps, whichever comes first. Each hop is first relaxed halfway along, in up to 5 of the roomiest ways past the atoms in between. Only hops that may bear on a barrier, and a few more, get a band, by one of those ways. Another way gets one only if its middle lies below that band's top, so a lower way can be missed. A band starts with 5 to 9 images between its ends, and has springs of 1 eV/Å² and the improved tangent. FIRE moves it to 0.3 eV/Å or for 25 steps, and then, with its top image climbing and looser limits for the others, to 0.04 eV/Å or for 80 steps. A band that passes a resting place is split there. A top image that hasn't settled is then moved on its own, by BFGS. A hop is given up if its ends relax to other places, if over 0.12 eV/Å is left on its top image, or if an atom jumps over 2.2 Å between images. In a larger cell BFGS relaxes each form and saddle to 0.01 eV/Å or for 110 steps, with a saddle kept from moving along its band. Any band still running 120 minutes into the search is stopped, and so is any relaxation at 180 minutes.", "Fixed settings of DFT's correction of a hop: it takes up to 10 quasi-Newton steps, which start from the potential's force constants and move no atom over 0.2 Å. They end once the next is predicted to change the energy by under 0.02 eV, or 0.06 after the last that is allowed, and that change is added. A saddle whose first forces reach 0.15 eV/Å (rms) is also tested by a step off it, if any step is left. HSE06 takes its own such steps after the semilocal functional's, from that one's geometry and force constants wherever it has settled the cell.", "The values leave out spin–orbit coupling.", "The remaining notes are on the crystal's structure and ground state.", "The gap of an oxide of Zn, Cd, In or tetravalent Sn in r²SCAN is often half the real one."], "caution": "The crystal's structure or ground state is in some doubt; see the notes after the results.", "structure": {"cell": {"a": 5.996, "b": 6.236, "c": 8.672}, "sites": [["Zn", "4c", 0.25, 0.25, 0.25], ["Zn", "4e", 0, 0.25, 0.641], ["Sn", "4a", 0, 0, 0], ["O", "8h", 0, 0.0168, 0.2348], ["O", "8i", 0.2332, 0.25, 0.0008]], "relaxed_in": "r²SCAN", "starting_structure": "a calculated one from the Materials Project"}, "values": {"barrier_eV": 0.2, "path_crosses_the_crystal": "along a", "hops_calculated_in_DFT": [{"between": "Zn1 and the split form on Zn1/Zn1", "length_Å": 1.69, "direction": "in the ac plane", "saddle_above_the_lowest_form_eV": 0.2}], "energy_above_the_lowest_form_eV": {"Zn1": 0.0, "the split form on Zn1/Zn1": 0.09}, "neighbours_of_the_moving_ion": {"at_the_limiting_saddle": "3 O at 1.88 to 1.95 Å", "nearest_other_atom_there": "O at 2.78 Å", "nearest_O_there_had_they_not_moved": "1.72 to 1.90 Å", "nearest_O_when_it_is_on_its_lattice_site": "6 at 2.09 to 2.16 Å"}, "size_correction_in_the_barrier_eV": -0.02, "by_the_learned_potential_alone": {"barrier_eV": 0.16, "energies_along_the_limiting_hop_without_size_correction_eV": [0.01, 0.05, 0.14, 0.19, 0.16, 0.07, 0.0], "limiting_hop_bows_by_Å": 0.0}}, "ground_state": {"method": "r²SCAN", "program": "dft", "energy_above_hull_meV_per_atom": 19, "magnetic_order": "none"}, "notes_on_the_results": {"notes": ["As the potential relaxes it, without DFT, the vacancy is lowest at Zn1. It is 0.01 eV higher when split, with one Zn between two empty sites, Zn1 and Zn1, that lie 3.00 Å apart (that Zn has 4 O at 1.88 to 2.07 Å); and 0.44 eV higher at Zn2.", "For comparison, r²SCAN by the DFT code puts the limiting saddle 0.19 eV above the same form of the vacancy, with the same correction for the cell's size, where HSE06 has 0.20.", "On the vacancy as r²SCAN had relaxed it, HSE06 found forces of 0.18 eV/Å (rms), and took 1 step, which moved atoms by up to 0.02 Å. On the saddle as r²SCAN had relaxed it, HSE06 found forces of 0.18 eV/Å (rms), and took 1 step, which moved atoms by up to 0.02 Å.", "Of 13 candidate hops, the potential has a finished band for 9. With no correction for the cell's size, it has the limiting hop's top at 0.19 eV. The lowest hops that this calculation left to the potential are one from Zn2 to Zn2, of 3.54 Å in the ac plane, with its top at 1.01 eV; one from the split form on Zn1/Zn1 to Zn2, in which 2 atoms move, but not in step, by 3.71 and 1.69 Å, at 1.48 eV; one from Zn1 to Zn2, of 3.59 Å, at 1.56 eV. Those with no finished band include one from Zn1 to Zn1, of 5.34 Å along ⟨011⟩, whose roughly relaxed middle lies at 3.26 eV.", "HSE06's barrier was sought only for the easiest path. In the semilocal functional, the easiest path takes 0.19 eV, and joining hops into one network in all three directions takes 1.59 eV, by a calculation that rests partly on structures which only the potential relaxed.", "In the supercell the potential has 0.19 eV for the saddle that limits its own easiest path, and on the same structures, with no atom moved, a second potential, PET-OMat, has 0.21 eV.", "The remaining notes are on the crystal's structure and ground state.", "Learned potentials relaxed some other structures of this formula and put them higher, and DFT didn't calculate them, so one may still be lower."]}, "run_times": {"this_property": ["HSE06 single point, 8 runs: from 14 s (14 atoms, 45 k-points) to 27 s (55 atoms, 1 k-point, charged cell) on 16 vCPUs (AMD EPYC), summing to 3.1 min.", "r²SCAN single point, 11 runs: from 5 s (14 atoms, 45 k-points) to 16 s (55 atoms, 1 k-point, charged cell) on 4 vCPUs (AMD EPYC), summing to 2.5 min.", "The learned potential PET-MAD, relaxations and nudged elastic bands for a vacancy's hops, then single points of the smaller cell in PET-OMat (55 atoms, at least 9 paths, minima and saddles relaxed again with 223 atoms): 10 min on 16 vCPUs (AMD EPYC).", "The learned potential PET-MAD, finite-difference Hessian to precondition DFT's steps, 3 runs (55 atoms): 44 to 45 s each on 4 vCPUs (Intel Xeon), summing to 2.2 min.", "Together these used 3.8 vCPU-hours."]}}